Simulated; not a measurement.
{"formula": "C13H8Cu2N3O4", "space_group": "Cc", "property": "surface energy and band edges", "of": {"face": "(0 0 1)", "terminations": ["H, with CON at 0.67 Å beneath it as cut", "H, with CuCN at 0.31 Å beneath it as cut"]}, "method": {"name": "r²SCAN+rVV10 on a slab", "program": "dft"}, "notes": ["The cut breaks 1.7 Cu–N (2.00 Å) and 1.7 Cu–O (1.98 Å) bonds per nm², for the two new faces together.", "The slab's two sides differ, so its energy and stress are their means, and any pair of numbers is in the order of the terminations.", "The slab is bare and stoichiometric. A learned potential (PET-OMat) chose its cut.", "The remaining notes are on the crystal's structure and ground state.", "r²SCAN binds monovalent Cu in oxides too weakly against divalent Cu and the metal, by about 0.1 eV for each Cu atom in our test against measurement. So it makes Cu₂O unstable against CuO and Cu, though the real one is stable.", "Without a U, the gap in r²SCAN+rVV10 of a compound with moments on an open d shell can be several times too narrow.", "r²SCAN+rVV10 can choose the wrong magnetic order, or give one to a crystal that really has none."], "caution": "Some of these results are doubtful; see the notes after them.", "structure": {"cell": {"a": 4.783, "b": 25.173, "c": 10.656, "beta": 95.97}, "sites": [["Cu", "4a", 0, 0.1131, 0], ["Cu", "4a", 0.0248, 0.131, 0.535], ["C", "4a", 0.046, 0.1895, 0.2112], ["C", "4a", 0.1079, 0.4353, 0.3077], ["C", "4a", 0.1103, 0.4763, 0.7248], ["C", "4a", 0.1331, 0.236, 0.2731], ["C", "4a", 0.1423, 0.3716, 0.0112], ["C", "4a", 0.3355, 0.2675, 0.225], ["C", "4a", 0.351, 0.2034, 0.0601], ["C", "4a", 0.3547, 0.4671, 0.8041], ["C", "4a", 0.4343, 0.3188, 0.2868], ["C", "4a", 0.4485, 0.2501, 0.1169], ["C", "4a", 0.4621, 0.4929, 0.3837], ["C", "4a", 0.4847, 0.026, 0.7279], ["C", "4a", 0.4878, 0.067, 0.1388], ["O", "4a", 0.1093, 0.1536, 0.7368], ["O", "4a", 0.1387, 0.3951, 0.6139], ["O", "4a", 0.2301, 0.0606, 0.0981], ["O", "4a", 0.3297, 0.33, 0.3887], ["N", "4a", 0.1516, 0.174, 0.106], ["N", "4a", 0.3432, 0.4446, 0.3847], ["N", "4a", 0.3976, 0.1276, 0.507], ["H", "4a", 0.016, 0.3961, 0.3109], ["H", "4a", 0.0405, 0.2477, 0.3571], ["H", "4a", 0.1146, 0.2276, 0.579], ["H", "4a", 0.1486, 0.0012, 0.9486], ["H", "4a", 0.2931, 0.035, 0.6684], ["H", "4a", 0.437, 0.1881, 0.9773], ["H", "4a", 0.3853, 0.3357, 0.744], ["H", "4a", 0.4602, 0.4291, 0.8044]], "relaxed_in": "r²SCAN+rVV10", "starting_structure": "a measured one from the Crystallography Open Database", "slab": {"atoms": 120, "thickness_A": 21.2, "surface_cell": {"a": 4.78, "b": 12.81, "gamma": 100.8}}}, "values": {"mean_surface_energy_J_per_m2": null, "ionisation_energy_eV": null, "electron_affinity_eV": null}, "ground_state": {"method": "r²SCAN+rVV10", "program": "dft", "energy_above_hull_meV_per_atom": 252, "magnetic_order": "antiferromagnetic", "kind_of_order_is_decided_in_this_method": false}, "notes_on_the_results": {"notes": ["Those differ slightly, which adds to the error of any difference between the runs, and can by itself fail a check.", "As cut, the slab has an electric field inside, from a polar cut or from charge that passes between its sides, and it wasn't relaxed. Another termination of this face needn't have one. Such a field tilts a slab's levels, and makes its energy depend on its thickness. So its figures are unreliable, and none is given as a value.", "The remaining notes are on the crystal's structure and ground state.", "The magnetic order is undecided, since the lowest states are too close to rank with confidence."], "on_the_method": {"known_error": "None applies, since it gives no value."}}, "run_times": {"this_property": ["The learned potential PET-OMat, first guess at the structure, which DFT may not use (60 atoms): 29 s on 4 vCPUs (AMD EPYC).", "The learned potential PET-OMat, screening and relaxations of candidate slabs, 10 runs: from 10 s (at most 96 atoms) to 23 min (at most 200 atoms, 9 faces) on 16 vCPUs, summing to 61 min.", "r²SCAN+rVV10 single point, 21 runs (spin-polarised): from 41 s (60 atoms, 20 k-points) to 30 min (120 atoms, 60 k-points, cell with vacuum) on 16 vCPUs (Intel Xeon), summing to 3.8 h.", "r²SCAN+rVV10 single point, 3 runs (300 atoms, spin-polarised, cell with vacuum): from 24 min (25 k-points) to 44 min (24 k-points) on 32 vCPUs (Intel Xeon), summing to 92 min.", "r²SCAN+rVV10 single point, 2 runs (spin-polarised, cell with vacuum): 63 min (180 atoms, 48 k-points) and 5.6 h (300 atoms, 25 k-points) on 32 vCPUs (Intel Xeon).", "r²SCAN+rVV10 single point, with its SCF unconverged, 2 runs (300 atoms, 4 k-points, spin-polarised, cell with vacuum): 60 min to 2.8 h each on 32 vCPUs (Intel Xeon).", "r²SCAN+rVV10 single point, out of memory (300 atoms, 4 k-points, spin-polarised, cell with vacuum): 2 s on 32 vCPUs (Intel Xeon).", "r²SCAN+rVV10 single point with band energies (60 atoms, 15 k-points, bands at 1 k-point, spin-polarised): 43 s on 16 vCPUs (Intel Xeon).", "HSE06 single point with band energies (60 atoms, 15 k-points, bands at 1 k-point, spin-polarised): 2.0 min on 32 vCPUs (Intel Xeon).", "Together these used 462 vCPU-hours.", "These runs were for 9 cuts of its faces together."]}}